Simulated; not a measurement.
{"formula": "AcCoRuO6", "space_group": "P312", "property": "lattice thermal conductivity", "of": {"temperature_K": 300}, "method": {"name": "harmonic phonons by finite displacements in r²SCAN+U", "program": "Our DFT code for the forces and phonopy 4.13 for the interpolation, with our own scripts for the force constants and sums", "known_error": "In our tests of r²SCAN, 11 of 136 crystals with a measured structure had an imaginary mode, and in 7 crystals whose lowest mode was at 20i to 73i cm⁻¹, VASP's lay within 9 cm⁻¹ of it."}, "notes": ["The electrons are smeared by 0.15 eV, which weakens any anomaly that comes from the Fermi surface.", "r²SCAN can invent an imaginary mode in a magnetic metal: in our test it gave a stable ferromagnet (hcp Co) a large one, in two programs.", "The k-points can move a metal's low modes far: in our tests a denser mesh raised one by half in one metal, and made a large imaginary one real in another.", "The spectrum is that of this magnetic state, and weak moments that the real metal lacks could hide an instability.", "The vibrations are calculated without spin–orbit coupling, which can shift them with such heavy atoms.", "The remaining notes are on the crystal's structure and ground state.", "The magnetic orders were compared without spin–orbit coupling, which is strong on Ru, and can change which is lowest.", "r²SCAN+U can choose the wrong magnetic order, or give one to a crystal that really has none."], "caution": "The crystal's structure or ground state is in some doubt; see the notes after the results.", "structure": {"cell": {"a": 5.058, "c": 5.318}, "sites": [["Co", "1a", 0, 0, 0], ["Ac", "1d", "1/3", "2/3", 0.5], ["Ru", "1e", "2/3", "1/3", 0], ["O", "6l", 0.3288, 0.0477, 0.7997]], "relaxed_in": "r²SCAN+U (U = 2.3 eV on Co)", "starting_structure": "a calculated one from the Alexandria database"}, "values": {"conductivity_W_per_m_K": null}, "ground_state": {"method": "r²SCAN+U", "program": "our DFT code", "energy_above_hull_meV_per_atom": 10, "magnetic_order": "ferromagnetic"}, "notes_on_the_results": {"notes": ["No conductivity was calculated, since the Boltzmann equation needs every phonon to be real.", "There are imaginary modes at 1 of the 4 wavevectors that were calculated. The lowest calculated mode is 24i cm⁻¹ at L. It has 57% of its kinetic energy on Ac, 20% on O and 15% on Ru, and moves the atoms mostly perpendicular to c. O moves furthest. So the crystal, as calculated, would probably distort at 0 K, unless zero-point motion prevents it. Heat can make such a structure stable, which harmonic phonons can't show.", "The remaining notes are on the crystal's structure and ground state.", "The Ru ions lie on a symmetry axis and, by a rough count from the net moment, may have their d level partly filled. Uniform strains that split it led to no clearly lower state, but no run started from a Jahn–Teller distortion that alternates from ion to ion. So r²SCAN+U could have missed a gap that needs such a distortion, or an order of the orbitals or charges.", "The crystal comes out as a metal with its U, which suits insulators: a U favours moments, and an order of charges or orbitals that would open a gap can be missed."]}, "run_times": {"this_property": ["Our DFT code, r²SCAN+U single point (9 atoms, 648 k-points, spin-polarised): 2.5 min on 4 vCPUs (Intel Xeon).", "Our DFT code, r²SCAN+U single point, 76 runs (spin-polarised): from 74 s (9 atoms, 648 k-points) to 28 min (18 atoms, 768 k-points) on 16 vCPUs, summing to 12 h.", "phonopy, phonon spectrum and thermal properties from given force constants (9 atoms): 1 s on 4 vCPUs (AMD EPYC).", "phonopy, phonon density of states from given force constants (9 atoms): 1 s on 4 vCPUs (AMD EPYC).", "Together these used 196 vCPU-hours."]}}